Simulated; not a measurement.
{"material": "amorphous Zn₅₃Si₂₀Sn₁₉Ga₈ oxide", "family": "amorphous oxide semiconductors", "design": {"base": "Zn", "second": "Sn", "second_percent": 19, "third": "Si", "third_percent": 20, "fourth": "Ga", "fourth_percent": 8}, "nominal_atomic_percent": {"Ga": 3.29, "O": 58.85, "Si": 8.23, "Sn": 7.82, "Zn": 21.81}, "method": "The learned potential PET-MAD-S 1.6 cooled 6 melts of about 101 atoms (starting temperature 2600 to 3800 K) at 57 to 84 K/ps, with its pressure corrected to DFT's, to 45% of their starting temperature, and then to 300 K in a few ps. r²SCAN+rVV10 then relaxed each glass's atoms and volume at 0 K. Springs kept the hot anions from pairing. So fast a quench leaves more disorder than a real glass has, and the composition may really crystallise or unmix. VASP then calculated the cells in r²SCAN+rVV10 at one k-point, without spin. A cell counts as relaxed if no force is over 0.15 eV/Å. A learned potential proposes how the ions follow a strain or a field, and directions in which it slides are pinned. That can leave one cell's modulus a fifth too high. The moduli are Voigt's averages, an upper bound. Neighbours are counted within 1.32 times the cation's usual distance to its three nearest anions, and their means are over the cations. The mean bond length averages each kind of bond's median. The formation energy is from the elements' crystals and molecules, whose runs had their own cutoff and k-meshes, with no correction. The electrons' responses are plain r²SCAN's. ε∞ is from our DFT code, by perturbation theory on a 3×3×3 mesh, with the cells as VASP had relaxed them. The ions' part of κ is VASP's, with Born charges from a finite field at one k-point. The spectrum is VASP's, of independent electrons on a 3×3×3 mesh, with the empty bands raised by HSE06's shift. Tauc's line is fitted where α is 30,000 to 200,000 per cm, and no gap is given where it ends well below the cells' lowest transitions. The index is at 633 nm, from our DFT code's ε∞, with that spectrum's dispersion.", "check_against_measurements": {"summary": "Against measurements on dense films and bulk glasses of oxides and oxynitrides, this method's mean error, and its root-mean-square error in a change, were: density 1% low and 5% (45 cases); Young's modulus 18% low and 21% (29 cases); index 1% high and 3% (34 cases); dielectric constant κ 3% low and 37% (76 cases); Tauc gap 13% low and 23% (31 cases, and 1 with no value). Over amorphous materials of all sorts, they were 1% high and 2% for 50 bond lengths, and 1% high and 13% for 53 coordination numbers. No formation energy or thermal conductivity was compared. Those cases had ε∞ from VASP's finite field at one k-point, so the index and κ with our DFT code's ε∞ haven't been compared with measurements.", "properties": {"density": {"bar": "met", "least_change_taken_as_resolved": "12%"}, "Young's modulus": {"bar": "missed, with an error in a change of 21% (23% among films), against a bar of 11% and 64% for predicting no change", "least_change_taken_as_resolved": "26%"}, "refractive index": {"bar": "missed, with an error in a change of 4.1% among films, against a bar of 3.5% and 19% for predicting no change", "least_change_taken_as_resolved": "7%"}, "dielectric constant κ": {"bar": "missed, with an error in a change of 37% (45% among films), against a bar of 15% and 90% for predicting no change", "least_change_taken_as_resolved": "57%"}, "mean bond length": {"bar": "missed, with an error in a change of 2.7% among films, against a bar of 2% and 22% for predicting no change", "least_change_taken_as_resolved": "4%"}, "mean coordination number": {"bar": "missed, with an error in a change of 13% (15% among films), against a bar of 10% and 69% for predicting no change", "least_change_taken_as_resolved": "17%"}}}, "density_g_per_cm3": {"mean": 5.025, "standard_error": 0.046, "cells": 6}, "youngs_modulus_gpa": {"mean": 94.555, "standard_error": 3.785, "cells": 6}, "refractive_index": {"mean": 1.918, "standard_error": 0.003, "cells": 4}, "static_dielectric_constant": {"mean": 11.553, "standard_error": 0.236, "cells": 4}, "mean_coordination": {"mean": 4.53, "standard_error": 0.043, "cells": 6}, "mean_bond_length_angstrom": {"mean": 1.934, "standard_error": 0.004, "cells": 6}, "formation_energy_ev_per_atom": {"mean": -1.988, "standard_error": 0.005, "cells": 6}, "reuss_lower_bound_on_youngs_modulus_gpa": 87.618, "neighbours": {"Ga": {"O": {"number": 4.5, "median_distance_angstrom": 1.889}}, "O": {"Ga": {"number": 0.253, "median_distance_angstrom": 1.889}, "Si": {"number": 0.562, "median_distance_angstrom": 1.63}, "Sn": {"number": 0.739, "median_distance_angstrom": 2.044}, "Zn": {"number": 1.615, "median_distance_angstrom": 1.996}}, "Si": {"O": {"number": 4.0, "median_distance_angstrom": 1.63}}, "Sn": {"O": {"number": 5.596, "median_distance_angstrom": 2.044}}, "Zn": {"O": {"number": 4.356, "median_distance_angstrom": 1.996}}}, "notes_on_the_results": {"remarks": ["HSE06's highest filled and lowest empty levels at Γ, which may be a defect's, lie 3.10, 2.99, 2.45, 3.16 eV apart in the cells. It puts the six levels on each side of the gap 1.25 eV further apart, on average, than r²SCAN does.", "No Tauc gap is given, since the fitted line ends below the cells' lowest transitions.", "The cells' own indices are 1.926, 1.916, 1.911, 1.921, and those cells' mean density is 5.073 g/cm³."]}, "run_times": ["r²SCAN response to a field in our DFT code, 4 runs (100 to 102 atoms): 27 to 32 s each on one H100."]}